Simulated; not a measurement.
{"formula": "SrPbBr2F2", "space_group": "P4mm", "property": "orbital make-up of the electronic states", "method": {"name": "r²SCAN, with Löwdin's projections of the states", "program": "our DFT code", "known_error": "In our tests on 61 crystals, our DFT code and VASP agreed within 0.05 eV on a centre and 1 point on a share nine times in ten, but another choice of orbitals often changes a share by 10 to 60% of itself, and typically moves a centre by 0.1 eV, or by 0.3 for an early metal's d and 0.7 for a metal's p."}, "notes": ["Our DFT code projects the states on free atoms' orbitals, made orthogonal by Löwdin's method, and our own script averages over energy, so counts and shares are approximate.", "A shell's centre is the mean energy of the middle 80% of its filled states, over all its element's atoms, and its marks are the means around their 10% and 90% points. Its count includes its share of the bonds, so a formally empty shell has one too.", "What a shell has below the lowest energy that is counted, as in the 2s bands of N, O and F, is left out, so its count can be short.", "Energies are from the valence-band top, and states are counted down to −12 eV, or −17 for Pb 6s. A shell may have gaps between its marks, so its centre is a mean and needn't be a level. Weight in a distant band can pull a mark far out, and the centre too.", "The shares of the highest filled and the lowest empty state are means over any states that are degenerate with them. Those within 0.3 eV can differ, since a flatter band nearby can outweigh that state.", "The rest of the states lies in shells that aren't named, such as most elements' outer s, or in no orbital, as between the atoms. Most metals' empty p shells aren't projected on, so their neighbours' counts and shares take in part of that weight.", "The empty d shell of Sr is projected on for the shares, and not for the counts.", "The d shell of Sr is wide enough to take in part of the neighbours' states, so its weight in the filled states can be too high.", "These states are calculated without spin–orbit coupling, which would split Br 4p and Pb 6p.", "The remaining notes are on the crystal's structure and ground state.", "Without spin–orbit coupling, the gap in r²SCAN of a halide of Tl or Pb is typically about 10% too narrow.", "With spin–orbit coupling a gap in r²SCAN is usually too narrow, so it needn't be nearer the real one than the gap without."], "structure": {"cell": {"a": 4.204, "c": 7.543}, "sites": [["Sr", "1a", 0, 0, 0], ["Pb", "1b", 0.5, 0.5, 0.373], ["Br", "1a", 0, 0, 0.5296], ["Br", "1b", 0.5, 0.5, 0.8322], ["F", "2c", 0.5, 0, 0.1784]], "relaxed_in": "r²SCAN", "starting_structure": "a calculated one from the Open Quantum Materials Database"}, "values": {"filled_shells": {"Pb 6s": {"electrons_per_atom": 1.9, "centre_eV": -5.69, "lower_mark_eV": -7.0, "upper_mark_eV": -0.7}, "Pb 6p": {"electrons_per_atom": 0.9, "centre_eV": -2.91, "lower_mark_eV": -4.1, "upper_mark_eV": -0.8}, "Br 4p": {"electrons_per_atom": 5.6, "centre_eV": -1.01, "lower_mark_eV": -2.4, "upper_mark_eV": -0.3}, "F 2p": {"electrons_per_atom": 5.7, "centre_eV": -3.38, "lower_mark_eV": -4.3, "upper_mark_eV": -2.4}}, "shares_within_0.3_eV_of_the_valence_band_top_percent": {"Br 4p": 83, "Pb 6s": 10, "F 2p": 5, "Sr 4d": 1, "Pb 6p": 1, "the rest": 1}, "shares_within_0.3_eV_of_the_conduction_band_bottom_percent": {"Pb 6p": 81, "Br 4p": 2, "Sr 4d": 2, "F 2p": 1, "the rest": 13}, "shares_of_the_highest_filled_state_percent": {"Br 4p": 87, "Pb 6s": 8, "F 2p": 3, "the rest": 2}, "shares_of_the_lowest_empty_state_percent": {"Pb 6p": 83, "Sr 4d": 3, "Br 4p": 1, "the rest": 13}}, "ground_state": {"method": "r²SCAN", "program": "our DFT code", "energy_above_hull_meV_per_atom": 30, "magnetic_order": "none"}, "run_times": {"this_property": ["Our DFT code, r²SCAN single point with density of states, 2 runs (6 atoms, 144 k-points, 1,352-point k-mesh for the density of states): 31 s each on 4 vCPUs (Intel Xeon).", "Of these, the runs added for the analysis of the shells (methods run: r²SCAN) used 2.1 vCPU-minutes.", "Of these, the runs added for the analysis of the band edges (methods run: r²SCAN) used 2.1 vCPU-minutes.", "A calculation may also rest on runs that weren't added for it."]}}